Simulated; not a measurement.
{"formula": "Nb3Fe8Ga", "space_group": "P3m1", "property": "orbital make-up of the electronic states", "method": {"name": "r²SCAN, with Löwdin's projections of the states", "program": "our DFT code", "known_error": "In our tests on 61 crystals, our DFT code and VASP agreed within 0.05 eV on a centre and 1 point on a share nine times in ten, but another choice of orbitals often changes a share by 10 to 60% of itself, and typically moves a centre by 0.1 eV, or by 0.3 for an early metal's d and 0.7 for a metal's p."}, "notes": ["Our DFT code projects the states on free atoms' orbitals, made orthogonal by Löwdin's method, and our own script averages over energy, so counts and shares are approximate.", "A shell's centre is the mean energy of the middle 80% of its filled states, over all its element's atoms, and its marks are the means around their 10% and 90% points. Its count includes its share of the bonds, so a formally empty shell has one too.", "Energies are from the Fermi level, and states are counted down to −12 eV, or −17 for Nb 4d, Ga 4s and Ga 4p. A shell may have gaps between its marks, so its centre is a mean and needn't be a level. Weight in a distant band can pull a mark far out, and the centre too.", "Densities of states are of both spins, and are converged to about 5%, except beside narrow peaks and in dips. Those at the Fermi level are averaged over about 0.1 eV, so beside a steep edge they take in its tail.", "The rest of the states lies in shells that aren't named, such as most elements' outer s, or in no orbital, as between the atoms. Most metals' empty p shells aren't projected on, so their neighbours' counts and shares take in part of that weight.", "The remaining notes are on the crystal's structure and ground state.", "r²SCAN puts the magnetic metals Cr, Fe and Co too low in energy beside many of their compounds, so one that has been made can seem unstable, most of all where that element is among its competing phases.", "r²SCAN can give a metal moments that are too large, or that the real one lacks, and can choose the wrong order."], "caution": "The crystal's structure or ground state is in some doubt; see the notes after the results.", "values": {"filled_shells": {"Nb 4d": {"electrons_per_atom": 4.3, "centre_eV": -2.52, "lower_mark_eV": -4.8, "upper_mark_eV": -0.5}, "Fe 3d": {"electrons_per_atom": 6.7, "centre_eV": -2.59, "lower_mark_eV": -4.5, "upper_mark_eV": -0.9}, "Ga 4s": {"electrons_per_atom": 1.2, "centre_eV": -7.25, "lower_mark_eV": -8.8, "upper_mark_eV": -2.6}, "Ga 4p": {"electrons_per_atom": 2.7, "centre_eV": -3.59, "lower_mark_eV": -6.0, "upper_mark_eV": -1.0}}, "states_at_the_fermi_level_per_eV_per_atom": 0.76, "mean_states_per_eV_per_atom_in_ranges_from_the_fermi_level": {"−1.5 to 0 eV": 1.04, "−0.3 to 0 eV": 0.75, "0 to 0.3 eV": 0.82, "0 to 1.5 eV": 0.87}, "shares_at_the_fermi_level_percent": {"Fe 3d": 51, "Nb 4d": 38, "Ga 4p": 3, "the rest": 8}, "states_at_the_fermi_level_per_eV_per_atom_of_its_element": {"Nb 4d": 1.16, "Fe 3d": 0.59, "Ga 4s": 0.024, "Ga 4p": 0.25}}, "structure": {"cell": {"a": 4.852, "c": 7.876}, "sites": [["Nb", "1a", 0, 0, 0], ["Nb", "1a", 0, 0, 0.385], ["Nb", "1b", "1/3", "2/3", 0.5092], ["Fe", "1c", "2/3", "1/3", 0.4429], ["Fe", "1c", "2/3", "1/3", 0.9426], ["Fe", "3d", 0.4972, 0.5028, 0.1933], ["Fe", "3d", 0.8347, 0.1653, 0.694], ["Ga", "1b", "1/3", "2/3", 0.8847]], "relaxed_in": "r²SCAN", "starting_structure": "a calculated one, made by putting other elements into a structure from the Materials Project or the Crystallography Open Database and relaxing it with the learned potential PET-OMat"}, "ground_state": {"method": "r²SCAN", "program": "our DFT code", "energy_above_hull_meV_per_atom": 77, "magnetic_order": "ferrimagnetic", "kind_of_order_is_decided_in_this_method": false}, "notes_on_the_results": {"notes": ["Within 1.5 eV of the Fermi level the density of states, per eV and atom and averaged over about 0.1 eV, is highest (1.54) at −1.40 eV. Within 1.5 eV of the Fermi level it is lowest (0.67) at −0.30 eV.", "The remaining notes are on the crystal's structure and ground state.", "Another structure of this formula, one from Alexandria in space group R3m, lies 15 meV per atom below the crystal.", "The magnetic order is undecided, since the lowest states are too close to rank with confidence."]}, "run_times": {"this_property": ["Our DFT code, r²SCAN single point with density of states (12 atoms, 405 k-points, 2,304-point k-mesh for the density of states, spin-polarised): 1.8 min on 16 vCPUs (AMD EPYC)."]}}